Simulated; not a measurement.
{"formula": "BiVO4", "space_group": "I4_1/a", "property": "relaxed structure and ground state", "method": {"name": "BLYP", "program": "dft", "in_general": "The crystal is relaxed with density functional theory in a plane-wave PAW code, using BLYP, a GGA functional, with spin. DFT starts from a learned potential's guess (PET-MAD or PET-OMat) where that lies near the starting structure, and from the starting structure too where the guess goes far. A few collinear magnetic orders are tried wherever a moment survives, and the relaxation keeps the starting symmetry unless such an order lowers it. All this is at 0 K, for perfectly ordered crystals, without zero-point energy, spin–orbit coupling, a Hubbard U or long-range dispersion forces.", "caveats": ["Spin–orbit coupling, which is left out, may narrow this gap. In our tests on 266 insulators with bismuth, pooled over methods from PBE and r²SCAN to hybrids and G₀W₀, it took 0.45 eV off the gap in the median, and up to 1.7."]}, "values": {"volume_Å3_per_atom": 13.56, "density_g_per_cm3": 6.61, "formation_energy_eV_per_atom": -2.038, "band_gap_eV": 2.26, "least_direct_gap_eV": 2.3, "magnetic_order": "none"}, "structure": {"origin_choice": 2, "cell": {"a": 5.219, "c": 11.952}, "sites": [["Bi", "4a", 0, 0.25, 0.125], ["V", "4b", 0, 0.25, 0.625], ["O", "16f", 0.1378, -0.0016, 0.2978]], "relaxed_in": "BLYP", "starting_structure": "a calculated one from the Materials Project", "before_relaxation": {"space_group": "I4_1/a", "origin_choice": 2, "cell": {"a": 5.122, "c": 11.592}, "sites": [["Bi", "4a", 0, 0.25, 0.125], ["V", "4b", 0, 0.25, 0.625], ["O", "16f", 0.141, 0, 0.2959]]}}, "measured": ["Measured at 295 K, in space group C2/c: a = 7.247 Å, b = 11.697 Å, c = 5.090 Å and β = 134.22° (Sleight et al., Materials Research Bulletin, 1979; COD 9013437). The relaxed volume is 5.3% larger. The relaxed crystal is more symmetric than the measured one: its cell's shape differs by strains of up to 1.3%, and its atoms are displaced by up to 0.10 Å."], "notes_on_the_results": {"notes": ["Relaxed BiVO₄: space group I4_1/a, 12 atoms in the primitive cell, 13.56 Å³ per atom, 6.61 g/cm³", "Neighbours: Bi has 8 O (4 at 2.48 and 4 at 2.55 Å) [BiO₈ triangular dodecahedron]. V has 4 O at 1.75 Å [VO₄ tetrahedron, angles 106 to 116°]. O has 1 V at 1.75 Å and 2 Bi at 2.48 and 2.55 Å. The shortest Bi–V distance is 3.69 Å, Bi–Bi 3.97 Å and V–V 3.97 Å.", "Formation energy: −2.038 eV per atom, from rhombohedral Bi (space group R-3m), bcc V (space group Im-3m) and O₂ molecules.", "Magnetism: no moments survive from a start with parallel spins.", "Band gap (BLYP): 2.26 eV, indirect, from a point near k = (0.29, 0.37, 0) to a point near k = (0.09, 0.49, 0). At their nearest, the two edges' k-points lie 0.29 Å⁻¹ apart. The least direct gap is 2.30 eV, at a point near k = (0.1, 0.46, 0). Spin–orbit coupling, which is left out, may narrow this gap. In our tests on 266 insulators with bismuth, pooled over methods from PBE and r²SCAN to hybrids and G₀W₀, it took 0.45 eV off the gap in the median, and up to 1.7. Here k is in the reciprocal axes of the conventional cell."]}, "run_times": {"this_calculation": ["The learned potential PET-OMat, first guess at the structure, which DFT may not use (12 atoms): 10 s on 4 vCPUs (AMD EPYC).", "BLYP single point, 2 runs (12 atoms): 11 s (75 k-points, spin-polarised) and 12 s (245 k-points) on 4 vCPUs (AMD EPYC).", "BLYP relaxation (12 atoms, 75 k-points, 7 steps): 18 s on 4 vCPUs (Intel Xeon).", "BLYP single point with band energies, 3 runs (12 atoms, 75 k-points): from 14 s (bands at 60 k-points) to 18 s (bands at 49 k-points) on 4 vCPUs, summing to 48 s.", "Together these used 6.6 vCPU-minutes."]}}